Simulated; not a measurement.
{"formula": "Sr3AgZn3", "space_group": "C2/m", "property": "relaxed structure and formation energy", "method": {"name": "r²SCAN", "program": "dft", "known_error": "On alloys and other crystals with few anions or none in our tests, it missed measured formation enthalpies by 0.05 eV per atom and volumes by 1.5% on average. Its competing phases and elements may have used any of our builds. Put on one zero, their energies agreed within 0.13 meV per atom in nine of ten, but about one magnetic run in fifty ended in another state."}, "notes": ["A learned potential took the relaxation's first steps, and DFT finished it. No distortion of lower symmetry was looked for, except any that an order of spins or orbitals brings, so the crystal may be unstable against one.", "The hull is built from a list of measured and predicted phases of these elements, in the same method. Most of those were relaxed by a learned potential and then loosely by DFT, which in a few left the potential's cell as it was.", "In our tests the cohesive energies of 22 transition metals missed by 0.4 eV per atom on average, and a compound carries its elements' errors in proportion.", "The states at the Fermi level are averaged over about 0.1 eV.", "A label such as Sr1 counts that element's sites, in the structure's order.", "The formation energy is relative to fcc Sr (ferromagnetic in r²SCAN, unlike the real metal; the moments lower that metal by about 8 meV per Sr atom), fcc Ag and hcp Zn.", "Our list of phases has no other structure of this formula, so none was compared."], "structure": {"cell": {"a": 11.368, "b": 4.714, "c": 15.8, "beta": 110.34}, "sites": [["Sr", "4i", 0.0472, 0, 0.3892], ["Sr", "4i", 0.1069, 0, 0.9225], ["Sr", "4i", 0.2598, 0, 0.2342], ["Ag", "4i", 0.2482, 0, 0.6048], ["Zn", "4i", 0.3701, 0, 0.4579], ["Zn", "4i", 0.408, 0, 0.9224], ["Zn", "4i", 0.4407, 0, 0.7681]], "relaxed_in": "r²SCAN", "before_relaxation": {"source": "a calculated one from the Alexandria database", "space_group": "C2/m", "cell": {"a": 11.548, "b": 4.768, "c": 15.709, "beta": 110.37}, "sites": [["Sr", "4i", 0.0436, 0, 0.3872], ["Sr", "4i", 0.1077, 0, 0.9232], ["Sr", "4i", 0.2552, 0, 0.232], ["Ag", "4i", 0.2495, 0, 0.6048], ["Zn", "4i", 0.3702, 0, 0.4577], ["Zn", "4i", 0.405, 0, 0.923], ["Zn", "4i", 0.4483, 0, 0.7686]]}}, "values": {"formation_energy_eV_per_atom": -0.222, "energy_above_hull_meV_per_atom": 23, "cohesive_energy_eV_per_atom": 2.03, "band_gap_eV": 0.0, "states_at_fermi_level_per_eV_per_atom": 0.72, "unenhanced_sommerfeld_coefficient_mJ_per_K2_per_mol_of_atoms": 1.69, "density_g_per_cm3": 4.74, "volume_Å3_per_atom": 28.35, "magnetic_order": "none", "dimensions_of_bonding": 3, "is_polar": false, "nearest_neighbours_Å": {"Zn–Zn": 2.59, "Ag–Zn": 2.72, "Sr–Zn": 3.27}, "neighbours": {"Sr1": "7 Zn at 3.27 to 3.51 Å, 4 Ag (2 at 3.29, 1 at 3.38 and 1 at 3.39 Å) and 4 Sr (1 at 3.99, 1 at 4.00 and 2 at 4.08 Å)", "Sr2": "7 Zn (2 at 3.27, 1 at 3.42 and 4 at 3.45 Å) and 6 Sr (1 at 4.00, 1 at 4.04 and 4 at 4.07 Å)", "Sr3": "6 Zn at 3.27 to 3.47 Å, 2 Ag at 3.49 Å and 6 Sr at 3.99 to 4.08 Å", "Ag": "4 Zn (2 at 2.72, 1 at 2.74 and 1 at 3.09 Å) and 6 Sr at 3.29 to 3.49 Å", "Zn1": "3 Ag (2 at 2.72 and 1 at 3.09 Å), 1 Zn at 2.79 Å and 6 Sr at 3.27 to 3.51 Å", "Zn2": "2 Zn at 2.59 and 2.61 Å (124° apart) and 7 Sr at 3.27 to 3.47 Å", "Zn3": "1 Zn at 2.59 Å, 1 Ag at 2.74 Å (Zn–Zn–Ag 124°) and 7 Sr at 3.27 to 3.46 Å"}, "lowest_mixture_of_other_formulas": [{"formula": "SrZn2", "space_group": "Imma", "share_of_atoms": 0.429, "formation_energy_eV_per_atom": -0.246, "structure_is_from": "the Materials Project"}, {"formula": "Sr4Ag3Zn", "space_group": "Pmm2", "share_of_atoms": 0.381, "formation_energy_eV_per_atom": -0.267, "structure_is_from": "OQMD"}, {"formula": "SrZn", "space_group": "Pnma", "share_of_atoms": 0.191, "formation_energy_eV_per_atom": -0.201, "structure_is_from": "the Materials Project"}], "energy_above_that_mixture_meV_per_atom": 23}, "notes_on_the_results": {"notes": ["The relaxed crystal is itself among the listed phases, one from Alexandria.", "No lower state came from starting with parallel or opposed spins."]}, "run_times": {"relaxation_and_ground_state": ["The learned potential PET-MAD, first guess at the structure, which DFT may not use (14 atoms): 17 s on 4 vCPUs (AMD EPYC).", "r²SCAN single point (14 atoms, 25 k-points, spin-polarised): 49 s on 4 vCPUs (AMD EPYC).", "r²SCAN single point, 12 runs (14 atoms): from 7 s (108 k-points, light settings) to 1.8 min (108 k-points, spin-polarised, light settings) on 16 vCPUs (AMD EPYC), summing to 7.0 min.", "r²SCAN relaxation (14 atoms, 120 k-points, 7 steps): 30 s on 16 vCPUs (AMD EPYC).", "r²SCAN single point with band energies (14 atoms, 144 k-points, bands at 178 k-points): 35 s on 16 vCPUs (AMD EPYC).", "Together these used 2.2 vCPU-hours."]}}